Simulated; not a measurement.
{"material": "amorphous Ta₇₀Al₁₃Si₉Sc₈ oxide", "family": "amorphous high-κ oxides", "design": {"base": "Ta", "second": "Si", "second_percent": 9, "third": "Al", "third_percent": 13, "fourth": "Sc", "fourth_percent": 8, "nitrogen": 0}, "nominal_atomic_percent": {"Al": 4.01, "O": 69.18, "Sc": 2.47, "Si": 2.77, "Ta": 21.57}, "method": "The learned potential PET-MAD-S 1.6 cooled 6 melts of about 100 atoms (starting temperature 3900 to 4500 K) at 87 to 98 K/ps, with its pressure corrected to DFT's, to 45% of their starting temperature, and then to 300 K in a few ps. r²SCAN+rVV10 then relaxed each glass's atoms and volume at 0 K. Springs kept the hot anions from pairing. So fast a quench leaves more disorder than a real glass has, and the composition may really crystallise or unmix. VASP then calculated the cells in r²SCAN+rVV10 at one k-point, without spin. A cell counts as relaxed if no force is over 0.15 eV/Å. A learned potential proposes how the ions follow a strain or a field, and directions in which it slides are pinned. That can leave one cell's modulus a fifth too high. The moduli are Voigt's averages, an upper bound. Neighbours are counted within 1.32 times the cation's usual distance to its three nearest anions, and their means are over the cations. The mean bond length averages each kind of bond's median. The formation energy is from the elements' crystals and molecules, whose runs had their own cutoff and k-meshes, with no correction. The electrons' responses are plain r²SCAN's. The spectrum is of independent electrons on a finer mesh, with the empty bands raised by HSE06's shift. Tauc's line is fitted where α is 30,000 to 200,000 per cm, and no gap is given where it ends well below the cells' lowest transitions. The index is at 633 nm, from ε∞ in a finite field, with that spectrum's dispersion.", "check_against_measurements": {"summary": "Against measurements on dense films and bulk glasses of oxides and oxynitrides, this method's mean error, and its root-mean-square error in a change, were: density 1% low and 5% (45 cases); Young's modulus 18% low and 21% (29 cases); index 1% high and 3% (34 cases); dielectric constant κ 3% low and 37% (76 cases); Tauc gap 13% low and 23% (31 cases, and 1 with no value). Over amorphous materials of all sorts, they were 1% high and 2% for 50 bond lengths, and 1% high and 13% for 53 coordination numbers. No formation energy or thermal conductivity was compared.", "properties": {"density": {"bar": "met", "least_change_taken_as_resolved": "12%"}, "Young's modulus": {"bar": "missed, with an error in a change of 21% (23% among films), against a bar of 11% and 64% for predicting no change", "least_change_taken_as_resolved": "26%"}, "refractive index": {"bar": "missed, with an error in a change of 4.1% among films, against a bar of 3.5% and 19% for predicting no change", "least_change_taken_as_resolved": "7%"}, "dielectric constant κ": {"bar": "missed, with an error in a change of 37% (45% among films), against a bar of 15% and 90% for predicting no change", "least_change_taken_as_resolved": "57%"}, "Tauc gap": {"bar": "missed, with an error in a change of 23%, against a bar of 9% and 39% for predicting no change", "least_change_taken_as_resolved": "26%"}, "mean bond length": {"bar": "missed, with an error in a change of 2.7% among films, against a bar of 2% and 22% for predicting no change", "least_change_taken_as_resolved": "4%"}, "mean coordination number": {"bar": "missed, with an error in a change of 13% (15% among films), against a bar of 10% and 69% for predicting no change", "least_change_taken_as_resolved": "17%"}}}, "density_g_per_cm3": {"mean": 6.522, "standard_error": 0.054, "cells": 6}, "youngs_modulus_gpa": {"mean": 96.952, "standard_error": 5.595, "cells": 5}, "refractive_index": {"mean": 1.984, "standard_error": 0.012, "cells": 4}, "static_dielectric_constant": {"mean": 15.144, "standard_error": 0.75, "cells": 4}, "tauc_gap_ev": {"mean": 4.789, "standard_error": 0.022, "cells": 4}, "mean_coordination": {"mean": 5.324, "standard_error": 0.024, "cells": 6}, "mean_bond_length_angstrom": {"mean": 1.928, "standard_error": 0.005, "cells": 6}, "formation_energy_ev_per_atom": {"mean": -3.082, "standard_error": 0.009, "cells": 6}, "reuss_lower_bound_on_youngs_modulus_gpa": 87.17, "neighbours": {"Al": {"O": {"number": 4.542, "median_distance_angstrom": 1.801}}, "O": {"Al": {"number": 0.263, "median_distance_angstrom": 1.801}, "Sc": {"number": 0.207, "median_distance_angstrom": 2.11}, "Si": {"number": 0.166, "median_distance_angstrom": 1.627}, "Ta": {"number": 1.737, "median_distance_angstrom": 1.954}}, "Sc": {"O": {"number": 5.733, "median_distance_angstrom": 2.11}}, "Si": {"O": {"number": 4.059, "median_distance_angstrom": 1.627}}, "Ta": {"O": {"number": 5.589, "median_distance_angstrom": 1.954}}}, "spectrum": {"note": "Near and below the gap it includes the defect states that so fast a quench leaves.", "photon_energy_ev": [3.8, 4.3, 4.8, 5.3, 5.8, 6.3, 6.8, 7.3, 7.8], "epsilon_2": [0.0, 0.0, 0.031, 0.523, 1.998, 3.711, 4.734, 4.947, 4.423]}, "notes_on_the_results": {"remarks": ["Cell 3 gave no elastic constants. They came out unstable, which this method's noise can cause.", "HSE06's highest filled and lowest empty levels at Γ, which may be a defect's, lie 4.82, 4.77, 4.75, 4.48 eV apart in the cells. It puts the six levels on each side of the gap 1.08 eV further apart, on average, than r²SCAN does.", "Tauc's line is fitted to the cells' mean r²SCAN spectrum of independent electrons, raised by that much, where α is 30,000 to 200,000 cm⁻¹. α first reaches 10,000 cm⁻¹ at 4.95 eV and 100,000 cm⁻¹ at 5.50 eV.", "The cells' own indices are 1.986, 1.978, 1.957, 2.014, and those cells' mean density is 6.462 g/cm³."]}, "run_times": ["melt and quench on the learned potential PET-MAD-S 1.6 (with VASP's single points, to correct its pressure), 6 runs (97 to 101 atoms): 10,707 to 11,776 s each on 4 vCPUs (AMD EPYC).", "r²SCAN+rVV10 relaxation in VASP, 6 runs (97 to 101 atoms): 541 to 1,659 s each on 16 vCPUs (AMD EPYC, Intel Xeon).", "r²SCAN response to a field in VASP, 4 runs (97 to 101 atoms): 1,558 to 2,792 s each on 16 vCPUs (AMD EPYC, Intel Xeon).", "r²SCAN+rVV10 force constants in VASP, 4 runs (97 to 101 atoms): 361 to 1,055 s each on 16 vCPUs (AMD EPYC, Intel Xeon).", "r²SCAN+rVV10 elastic constants in VASP, 5 runs (97 to 101 atoms): 578 to 1,410 s each on 16 vCPUs (AMD EPYC, Intel Xeon).", "HSE06 levels in VASP, 4 runs (97 to 101 atoms): 194 to 1,828 s each on 16 vCPUs (AMD EPYC, Intel Xeon).", "r²SCAN optical spectrum in VASP, 4 runs (97 to 101 atoms): 684 to 1,187 s each on 16 vCPUs (AMD EPYC, Intel Xeon).", "r²SCAN response to a field in VASP (again, by damped steps, as the Born charges had missed their sum rule) (101 atoms): 3,321 s on 16 vCPUs (Intel Xeon).", "r²SCAN+rVV10 elastic constants in VASP, with no result: 1,041 s on 16 vCPUs (Intel Xeon)."]}